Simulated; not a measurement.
{"formula": "YMg2Ir", "space_group": "Pnma", "property": "electric field gradients and quadrupole couplings", "method": {"name": "r²SCAN", "program": "dft", "known_error": "These runs use's own PAW data, which differ from the ground state's."}, "notes": ["The gradients are for atoms at rest. Vzz is the tensor's principal value of largest size. A coupling is the size of eQVzz/h, for the isotope's tabulated quadrupole moment Q (Stone, IAEA, INDC(NDS)-0833, 2021). A site's number counts its element's sites in the structure's order.", "Spin–orbit coupling is left out, which can move the gradients at and beside Ir. In our tests it moved some heavy elements' by next to nothing, and Bi's in Bi₂Se₃ by over half."], "caution": "Some of these results are doubtful; see the notes after them.", "values": {"sites": {"Y1": {"Vzz_1e21_V_per_m2": 9.83, "asymmetry": 0.63}, "Y2": {"Vzz_1e21_V_per_m2": 9.14, "asymmetry": 0.97}, "Mg1": {"Vzz_1e21_V_per_m2": 1.73, "asymmetry": 0.82, "isotope": "25Mg", "quadrupole_coupling_size_MHz": 8.34, "highest_NQR_line_MHz": 2.27}, "Mg2": {"Vzz_1e21_V_per_m2": 2.28, "asymmetry": 0.89, "isotope": "25Mg", "quadrupole_coupling_size_MHz": 11.0, "highest_NQR_line_MHz": 2.96}, "Ir1": {"Vzz_1e21_V_per_m2": 14.2, "asymmetry": 0.84, "Vzz_axis": "at 86° to its shortest bond (to Mg)", "isotope": "191Ir", "quadrupole_coupling_size_MHz": 280, "highest_NQR_line_MHz": 156}, "Ir2": {"Vzz_1e21_V_per_m2": 17.0, "asymmetry": 0.6, "Vzz_axis": "towards a neighbouring Y", "isotope": "191Ir", "quadrupole_coupling_size_MHz": 336, "highest_NQR_line_MHz": 178}}}, "structure": {"cell": {"a": 15.39, "b": 8.278, "c": 5.356}, "sites": [["Y", "4c", 0.1073, 0.25, 0.2464], ["Y", "4c", 0.3621, 0.25, 0.5543], ["Mg", "8d", 0.0421, 0.0582, 0.7302], ["Mg", "8d", 0.2111, 0.5581, 0.5441], ["Ir", "4c", 0.1888, 0.25, 0.7412], ["Ir", "4c", 0.4346, 0.25, 0.0536]], "relaxed_in": "r²SCAN", "starting_structure": "a calculated one from the Alexandria database"}, "ground_state": {"method": "r²SCAN", "program": "dft", "energy_above_hull_meV_per_atom": 20, "magnetic_order": "none"}, "notes_on_the_results": {"notes": ["By Löwdin's projections in the DFT code, Ir1's d orbitals hold 8.54 electrons, and dxy + dx²−y² − (dxz + dyz)/2 − dz² is +0.06, with z along the axis of Vzz; Ir2's d orbitals hold 8.56 electrons, and dxy + dx²−y² − (dxz + dyz)/2 − dz² is +0.10, with z along the axis of Vzz. These counts move charge from anions to cations, so they compare only between sites with like neighbours, and to about 0.03 electron. A positive imbalance makes Vzz more positive, but uneven p orbitals, which aren't counted, often outweigh it.", "The gradient at Ir1 and Ir2 is less sure than the known error says.", "At Y1, Y2, Mg1 and Mg2, a coarser mesh of k-points may change the gradient by up to a quarter, or by 0.04 × 10²¹ V/m² where it is small.", "Where the asymmetry is near 1, Vzz's sign and axis say little."]}, "run_times": {"this_property": ["r²SCAN single point with electric field gradients (32 atoms, 168 k-points): 3.8 min on 4 vCPUs (Intel Xeon).", "r²SCAN single point with electric field gradients on a coarser k-mesh as a check (32 atoms, 80 k-points): 1.7 min on 4 vCPUs (Intel Xeon).", "r²SCAN single point (32 atoms, 140 k-points): 60 s on 16 vCPUs (Intel Xeon).", "Together these used 38 vCPU-minutes."]}}